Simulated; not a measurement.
{"formula": "InPO4", "space_group": "Cmcm", "property": "point defect", "of": {"defect": "Al on In's site"}, "method": {"name": "HSE06 supercell at one k-point, with the atoms held where r²SCAN left them after a search in PBEsol, and corrected for its size", "program": "VASP 6.6.1, with our DFT code for the band gap and the permittivities, and pydefect 0.10.1 for the correction", "known_error": "This sort of defect wasn't checked systematically, but donors' levels deeper than 0.1 eV were 0.3 eV from measured ones on average, and anion vacancies' 0.5 eV."}, "notes": ["Charges from +2 to −2 were calculated, in a supercell of 96 atoms whose images lie 10.7 Å apart. There, at one mean-value k-point, away from Γ, VASP relaxed 16 defect structures with PBEsol, and then, with r²SCAN, the best at each charge that the defect held. A relaxation stops, often at its first step in the second functional, once it is predicted to gain under 4 meV more in the first or 8 meV in the second, and that gain is counted. One that runs out of steps may have up to 50 meV left. The size correction (after Kumagai and Oba) uses a static permittivity of 6.1 to 11.8 by axis.", "An electron that might trap itself beside it wasn't sought.", "The remaining notes are on the crystal's structure and ground state.", "The gap in r²SCAN is typically 20 to 30% too narrow, by our tests."], "caution": "Some of these results are doubtful; see the notes after them.", "values": {"stable_charges": null, "transition_levels": null}, "structure": {"cell": {"a": 5.334, "b": 8.029, "c": 6.813}, "sites": [["In", "4a", 0, 0, 0], ["P", "4c", 0, 0.3528, 0.25], ["O", "8f", 0, 0.2537, 0.0609], ["O", "8g", 0.239, 0.4666, 0.25]], "relaxed_in": "r²SCAN", "starting_structure": "a measured one from the Crystallography Open Database"}, "ground_state": {"method": "r²SCAN", "program": "our DFT code", "energy_above_hull_meV_per_atom": 0, "magnetic_order": "none"}, "notes_on_the_results": {"notes": ["VASP then ran HSE06 on two of the defect's structures and on the perfect cell, with the atoms held. Those are the states that were stable in r²SCAN or might become so, and the hybrid hasn't tested any other charge. The valence-band top is the perfect cell's highest level, moved by r²SCAN's step from its k-point to the true top, and the gap of 4.5 eV is HSE06's by our DFT code.", "Its levels in HSE06 aren't settled, since the study in r²SCAN, with self-interaction taken out, traps a hole on it, and the hybrid binds it less than that study does, and by under 0.6 eV if at all, on a structure from that study.", "Counting from the valence-band top, the study from r²SCAN's energies, in the same gap, has (+1/0) at 0.78 eV. That study's energy at a charge of +1 isn't plain r²SCAN's, whose self-interaction tends to spread a carrier. The trapped hole's energy is taken from its orbital, as calculated in the same structure without that carrier. Not all of that study's levels are settled.", "These further numbers aren't settled. By HSE06's own states, at +1 and 0, (+1/0) lies 0.02 eV above the valence-band top."]}, "run_times": {"this_property": ["Our DFT code, r²SCAN single point (12 atoms, 60 k-points): 4 s on 4 vCPUs (AMD EPYC).", "Our DFT code, HSE06 single point with band energies (12 atoms, 48 k-points, bands at 1 k-point): 19 s on 16 vCPUs (AMD EPYC).", "Our DFT code, r²SCAN single point with band energies (12 atoms, 180 k-points, bands at 4 k-points): 6 s on 4 vCPUs (AMD EPYC).", "Our DFT code, r²SCAN DFPT Γ-point phonons, permittivity and Born charges with their ground state (12 atoms, 60 k-points, further k-points of its own for the field's response): 15 s on 16 vCPUs (AMD EPYC).", "pydefect, finite-size charge corrections, 20 runs: 2 to 8 s each on 4 vCPUs (AMD EPYC), summing to 61 s.", "Its runs, timed or not, include those on the perfect crystal, and the semilocal search for the defect's structures."]}}